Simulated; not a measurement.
{"formula": "As2Se3", "space_group": "C2/m", "property": "band gap", "method": {"name": "HSE06, without phonons or spin–orbit coupling, but for the values that name the coupling", "program": "dft", "known_error": "In our tests on 150 semiconductors to which it gave 1 to 4 eV, HSE06 missed the measured gap by 0.3 eV on average, and was up to about 1 eV too narrow in ionic ones."}, "notes": ["HSE06's band edges were sought on its k-mesh, at points where the ground state's bands lie at or near their edges, and where its own levels pointed to a narrower gap. So a place that symmetry doesn't fix is usually taken from those bands, and is only rough.", "Coordinates of k are in the reciprocal axes of the conventional cell.", "The remaining notes are on the crystal's structure and ground state.", "The measured crystal that matches it was made under high pressure, and may be only metastable at normal pressure.", "A real form can lie above another if it is made at high pressure or temperature. DFT can also misrank two forms, as r²SCAN puts rutile above anatase, and hcp Co above bcc."], "caution": "The crystal's structure or ground state is in some doubt; see the notes after the results.", "values": {"band_gap_eV": 1.06, "gap_type": "indirect", "valence_top_at": "near k = (0, 0.13, 0.01)", "conduction_bottom_at": "zone-boundary point k = (1, 0, −0.5)", "least_direct_gap_eV": 1.14, "least_direct_gap_at": "near k = (0.11, 0, 0.29)", "band_gap_with_spin_orbit_eV": 1.04}, "measured": ["Measured on As2Se3 (amorphous): optical gap 1.76 eV (300 K, liquid quenched).", "Measured on As2Se3 (amorphous): optical gap 1.76 eV (298 K, Tauc gap).", "Measured on As2Se3 (phase not stated): smallest direct gap 2.2 eV (single crystal, optical absorption and photoconduction)."], "structure": {"cell": {"a": 13.679, "b": 3.734, "c": 9.502, "beta": 94.74}, "sites": [["As", "4i", 0.1154, 0, 0.4328], ["As", "4i", 0.2955, 0, 0.8623], ["Se", "4i", 0.1309, 0, 0.9661], ["Se", "4i", 0.2728, 0, 0.3346], ["Se", "4i", 0.4665, 0, 0.7111]], "relaxed_in": "r²SCAN+rVV10", "starting_structure": "a measured one from the Crystallography Open Database"}, "ground_state": {"method": "r²SCAN+rVV10", "program": "dft", "energy_above_hull_meV_per_atom": 14, "band_gap_eV": 0.77, "magnetic_order": "none"}, "notes_on_the_results": {"notes": ["The gap with spin–orbit coupling is HSE06's, less the 0.02 eV that the coupling takes from the gap in r²SCAN on this structure.", "The remaining notes are on the crystal's structure and ground state.", "The crystal lies 14 meV per atom above another structure of this formula, a measured one (COD 9011471) in space group P2_1/c, whose strongest bonds, judged by their lengths, form layers."]}, "run_times": {"this_property": ["HSE06 single point with band energies (10 atoms, 81 k-points, bands at 9 k-points): 3.0 min on 16 vCPUs (AMD EPYC).", "r²SCAN single point, 2 runs (10 atoms): 20 s (160 k-points) and 29 s (40 k-points) on 4 vCPUs.", "r²SCAN single point with band energies, 2 runs (10 atoms, 108 k-points): 8 s (bands at 157 k-points) and 9 s (bands at 67 k-points) on 16 vCPUs (AMD EPYC).", "r²SCAN single point with band energies, 4 runs (10 atoms, 108 k-points): from 18 s to 63 s (both of those: bands at 10 k-points) on 4 vCPUs, summing to 2.2 min.", "r²SCAN+SOC single point with band energies (10 atoms, 81 k-points, with a search for the band edges): 5.0 min on 16 vCPUs (AMD EPYC).", "Together these used 2.4 vCPU-hours.", "Of these, the runs added for a study of the band edges with spin–orbit coupling used 96 vCPU-minutes."]}}